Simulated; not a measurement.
{"formula": "SrNi2GeN", "space_group": "Cmcm", "property": "magnetic moments under pressure", "method": {"name": "r²SCAN, from cells of slightly less and more volume with the shape and atoms relaxed, at 0 K", "program": "dft", "known_error": "In our tests of r²SCAN on three strongly magnetic metals, the net moment's fall with pressure was within 12% of the measured one in two of them, but three times too small in YFe₂, and in 29 crystals whose d ln m/d ln V was 1 or more, another meta-GGA found no magnetic order in half, and typically differed by a factor of two in the rest."}, "notes": ["The remaining notes are on the crystal's structure and ground state.", "r²SCAN can give a metal moments that are too large, or that the real one lacks, and can choose the wrong order."], "caution": "The crystal's structure or ground state is in some doubt; see the notes after the results.", "structure": {"cell": {"a": 3.849, "b": 11.126, "c": 6.846}, "sites": [["Sr", "4c", 0, 0.4535, 0.25], ["Ni", "8f", 0, 0.1585, 0.0582], ["Ge", "4c", 0, 0.7299, 0.25], ["N", "4a", 0, 0, 0]], "relaxed_in": "r²SCAN", "starting_structure": "a calculated one from the Alexandria database"}, "values": {"log_moment_slope_with_log_volume": 2.26, "hydrostatic_bulk_modulus_GPa": 111}, "ground_state": {"method": "r²SCAN", "program": "dft", "energy_above_hull_meV_per_atom": 101, "magnetic_order": "ferromagnetic", "kind_of_order_is_decided_in_this_method": false}, "notes_on_the_results": {"notes": ["With 2% less and more volume (steps of 0.02 in ln V), and the shape and atoms relaxed, in the same magnetic order, the pressure changes by +2.35 and −2.11 GPa, which is a bulk modulus of 111 GPa. Each 1% of volume changes a by 0.40%, b by 0.33% and c by 0.27%.", "The integral of the spin density's size, which is 0.25 μB per atom, changes by −3.93% when squeezed and by +5.12% when stretched, so d ln m/d ln V is 2.26. The net moment changes by −0.035 and +0.049 μB per formula unit.", "The remaining notes are on the crystal's structure and ground state.", "The magnetic order is undecided, since the lowest states are too close to rank with confidence."]}, "run_times": {"this_property": ["r²SCAN relaxation in a fixed cell, 6 runs (10 atoms, 600 k-points, spin-polarised): from 21 s (1 step) to 65 s (5 steps) on 16 vCPUs (Intel Xeon), summing to 4.4 min."]}}